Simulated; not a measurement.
{"formula": "CsYbCl3", "space_group": "Pm-3m", "property": "phonon spectrum", "method": {"name": "harmonic phonons by finite displacements in r²SCAN+rVV10", "program": "Our DFT code for the forces and phonopy 4.13 for the interpolation, with our own scripts for the force constants and sums", "known_error": "In our tests of r²SCAN, 11 of 136 crystals with a measured structure had an imaginary mode, and in 7 crystals whose lowest mode was at 20i to 73i cm⁻¹, VASP's lay within 9 cm⁻¹ of it."}, "notes": ["The force constants are from frozen waves at 10 distinct wavevectors, on a superlattice that is at least 21 Å across.", "The LO–TO splitting is from Born charges and ε∞ found by perturbation theory in our DFT code with r²SCAN.", "The optical frequencies at Γ are without the shift of the longitudinal modes.", "The zone's boundary is listed only where a wave doubles the cell.", "The dispersion's lines are in the reciprocal axes of the conventional cell, and run from Γ up to the wave that doubles the primitive cell. A point with * is interpolated, which is least sure for the lowest branches, and can make a real mode imaginary. At ζ = 0 the longitudinal modes have their shift for that direction.", "A negative frequency is an imaginary one.", "The values leave out spin–orbit coupling.", "The remaining notes are on the crystal's structure and ground state.", "r²SCAN binds trivalent Yb too weakly, by about 0.6 eV for each Yb atom beyond its usual error, and divalent YbCl₂ by 0.4, in our tests against measurement.", "r²SCAN puts ytterbium's filled 4f states too high, so the real gap may be much wider than r²SCAN's.", "With spin–orbit coupling a gap in r²SCAN+rVV10 is usually too narrow, so it needn't be nearer the real one than the gap without."], "caution": "Some of these results are doubtful; see the notes after them.", "structure": {"cell": {"a": 5.361}, "sites": [["Cs", "1a", 0, 0, 0], ["Yb", "1b", 0.5, 0.5, 0.5], ["Cl", "3c", 0, 0.5, 0.5]], "relaxed_in": "r²SCAN+rVV10", "starting_structure": "a calculated one from the Materials Project"}, "values": {"has_imaginary_modes": true, "most_imaginary_frequency_cm-1": -13, "most_imaginary_at": "R", "highest_frequency_cm-1": 287, "optical_frequencies_at_gamma_cm-1": [48, 48, 48, 71, 71, 71, 82, 82, 82, 251, 251, 251], "highest_longitudinal_frequency_at_gamma_cm-1": 274, "frequencies_at_zone_boundary_cm-1": {"R": [-13, -13, -13, 44, 44, 44, 112, 112, 112, 117, 117, 117, 243, 243, 287], "M": [2, 40, 45, 45, 48, 81, 81, 86, 86, 116, 116, 125, 244, 250, 280], "X": [38, 38, 39, 39, 57, 76, 79, 79, 84, 84, 93, 126, 251, 251, 271]}, "dispersion_cm-1": {"(ζ, 0, 0)": {"ζ = 0": [0, 0, 0, 48, 48, 52, 71, 71, 71, 82, 82, 118, 251, 251, 274], "ζ = 1/8*": [12, 12, 29, 48, 48, 58, 72, 72, 72, 82, 82, 118, 251, 251, 274], "ζ = 1/4": [23, 23, 45, 46, 46, 73, 75, 75, 76, 83, 83, 119, 251, 251, 273], "ζ = 3/8*": [32, 32, 43, 43, 54, 75, 78, 78, 84, 84, 90, 123, 251, 251, 271], "ζ = 1/2": [38, 38, 39, 39, 57, 76, 79, 79, 84, 84, 93, 126, 251, 251, 271]}, "(ζ, ζ, 0)": {"ζ = 0": [0, 0, 0, 48, 48, 52, 71, 71, 71, 82, 82, 118, 251, 251, 274], "ζ = 1/8*": [18, 26, 35, 47, 55, 56, 68, 73, 77, 82, 83, 119, 250, 251, 275], "ζ = 1/4": [32, 38, 46, 46, 54, 71, 74, 79, 84, 90, 94, 121, 248, 251, 278], "ζ = 3/8*": [30, 39, 44, 46, 46, 79, 81, 84, 85, 107, 109, 124, 245, 250, 280], "ζ = 1/2": [2, 40, 45, 45, 48, 81, 81, 86, 86, 116, 116, 125, 244, 250, 280]}, "(ζ, ζ, ζ)": {"ζ = 0": [0, 0, 0, 48, 48, 52, 71, 71, 71, 82, 82, 118, 251, 251, 274], "ζ = 1/8*": [28, 28, 39, 54, 54, 55, 66, 75, 75, 86, 86, 119, 250, 250, 276], "ζ = 1/4": [40, 40, 45, 51, 55, 55, 82, 86, 86, 101, 101, 120, 248, 248, 282], "ζ = 3/8*": [26, 31, 31, 44, 44, 44, 104, 105, 105, 113, 113, 119, 245, 245, 286], "ζ = 1/2": [-13, -13, -13, 44, 44, 44, 112, 112, 112, 117, 117, 117, 243, 243, 287]}}, "density_of_states": {"bin_width_cm-1": 20, "percent_of_modes": [1, 10, 24, 13, 15, 11, 5, 0, 0, 0, 0, 0, 13, 4, 3], "percent_imaginary": 0.1}, "mean_frequency_cm-1": null, "zero_point_energy_meV_per_atom": null, "vibrational_entropy_J_per_K_mol_atoms": null, "isochoric_heat_capacity_J_per_K_mol_atoms": null}, "ground_state": {"method": "r²SCAN+rVV10", "program": "our DFT code", "energy_above_hull_meV_per_atom": 0, "magnetic_order": "none"}, "notes_on_the_results": {"notes": ["There are imaginary modes at 2 of the 10 wavevectors that were calculated. The lowest calculated mode is 13i cm⁻¹ at R. It has 100% of its kinetic energy on Cl. Cl moves furthest. So the crystal would probably distort at 0 K, unless zero-point motion prevents it. Heat can make such a structure stable, which harmonic phonons can't show.", "The sums over the modes don't count as values, since they need every mode to be real. With every imaginary mode, which is 0.1% of all, taken as a real one of the same size, the sums over the zone give a mean frequency of 108 cm⁻¹, a zero-point energy of 20.2 meV per atom, and at 298 K an entropy of 47.6 and a heat capacity of 24.1 J/(K·mol of atoms). The lowest gap in the spectrum runs from 126 to 243 cm⁻¹."]}, "run_times": {"this_property": ["Our DFT code, r²SCAN+rVV10 single point, 10 runs: from 9 s (5 atoms, 128 k-points) to 31 s (10 atoms, 64 k-points) on 4 vCPUs (AMD EPYC), summing to 3.7 min.", "Our DFT code, r²SCAN+rVV10 single point, 15 runs (20 atoms, 32 k-points): 14 to 23 s each on 16 vCPUs (AMD EPYC), summing to 4.7 min.", "Our DFT code, r²SCAN DFPT permittivity and Born charges with their ground state (5 atoms, 128 k-points, 128-point k-mesh for the field's response in a reduced basis, 432-point k-mesh for the sum of the electric susceptibility): 63 s on 4 vCPUs (AMD EPYC).", "phonopy, phonon spectrum and thermal properties from given force constants (5 atoms): 2 s on 4 vCPUs (AMD EPYC).", "phonopy, phonon density of states from given force constants (5 atoms): 3 s on 4 vCPUs (AMD EPYC).", "phonopy, phonon dispersion from given force constants (5 atoms): 2 s on 4 vCPUs (AMD EPYC).", "Together these used 94 vCPU-minutes."]}}